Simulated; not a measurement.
{"formula": "In2HfBr6", "space_group": "R-3", "property": "spin–orbit splittings at the band edges", "method": {"name": "r²SCAN with spin–orbit coupling", "program": "dft", "known_error": "In our tests on 11 semiconductors with no atom heavier than tellurium, r²SCAN's split-off energies were typically 5% under the measured ones (in Carrier and Wei, arXiv:cond-mat/0403409), while its gaps are usually too narrow, and its spin splittings have had only one test against measurement (Sakano et al., arXiv:1205.3005)."}, "notes": ["The bands, and so the gap, were made self-consistent with spin–orbit coupling, with no atom moved.", "The crystal has an inversion, which with time reversal keeps every level twofold, so no band's spins are split.", "Coordinates of k are in the reciprocal axes of the conventional cell.", "The remaining notes are on the crystal's structure and ground state.", "The gap of a halide in r²SCAN+rVV10 is typically 25 to 35% too narrow, by our tests."], "caution": "The crystal's structure or ground state is in some doubt; see the notes after the results.", "structure": {"cell": {"a": 7.45, "c": 17.711}, "sites": [["In", "6c", 0, 0, 0.2705], ["Hf", "3a", 0, 0, 0], ["Br", "18f", 0.1044, 0.3254, 0.0837]], "relaxed_in": "r²SCAN+rVV10", "starting_structure": "a calculated one, made by putting other elements into a structure from the Materials Project or the Crystallography Open Database and relaxing it with the learned potential PET-OMat"}, "values": {"r²SCAN_gap_without_the_coupling_eV": 2.8, "r²SCAN_gap_with_the_coupling_eV": 2.72, "valence_top_at": "zone-boundary point k = (0, 0.5, 1)", "conduction_bottom_at": "Γ", "valence_spin_splitting_meV": 0, "valence_spin_splitting_coefficient_α_eV_Å": 0, "conduction_split_off_energy_eV": 0.25, "conduction_spin_splitting_meV": 0, "conduction_spin_splitting_coefficient_α_eV_Å": 0}, "ground_state": {"method": "r²SCAN+rVV10", "program": "dft", "energy_above_hull_meV_per_atom": 5, "magnetic_order": "none"}, "notes_on_the_results": {"notes": ["Without the coupling, the conduction edge at Γ has three levels within 44 meV. With it, the second pair of levels there lies 39 meV higher than the first, and the third 275 meV higher. That fits one threefold level which the crystal field has split, with a split-off energy of 253 meV, though the levels' orbitals weren't examined.", "Without the coupling, the valence edge isn't a threefold level that lies clear of the other bands, so it gets no split-off energy.", "The remaining notes are on the crystal's structure and ground state.", "The crystal's relaxation moved far from the starting structure.", "The crystal lies 5 meV per atom above another structure of this formula, one from OQMD in space group P2_1/c."]}, "run_times": {"this_property": ["r²SCAN single point, 2 runs (9 atoms): 5 s (50 k-points) and 15 s (5×5×5 k-mesh) on 4 vCPUs.", "r²SCAN single point with band energies, 2 runs (9 atoms, 50 k-points): 7 s (bands at 41 k-points) and 8 s (bands at 13 k-points) on 4 vCPUs.", "r²SCAN+SOC single point with band energies (9 atoms, 50 k-points, with a search for the band edges over many further k-points): 11 s on 16 vCPUs (Intel Xeon).", "Together these used 5.3 vCPU-minutes."]}}